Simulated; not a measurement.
{"material": "amorphous As₆Se₈₇Te₇", "family": "infrared chalcogenide glasses", "design": {"base": "Se", "second": "Te", "second_percent": 7, "third": "As", "third_percent": 6, "fourth": null, "fourth_percent": 0}, "nominal_atomic_percent": {"As": 6.0, "Se": 87.0, "Te": 7.0}, "method": "One cell of this glass, which learned potentials quenched from the melt and DFT then relaxed. One cell's values scatter about the glass's. The melts were cooled under a load, which was chosen to bring six trial glasses near their measured densities. So fast a quench leaves more disorder than a real glass has, and the composition may really crystallise or unmix. VASP then calculated the cells in r²SCAN+rVV10 at one k-point, without spin. A cell counts as relaxed if no force is over 0.15 eV/Å. A learned potential proposes how the ions follow a strain or a field, and directions in which it slides are pinned. That can leave one cell's modulus a fifth too high. The moduli are Voigt's averages, an upper bound. Neighbours are counted within 0.4 Å of the sum of their covalent radii but not across four-membered rings, and their means are over the atoms. The mean bond length averages each kind of bond's median. The formation energy is from the elements' crystals and molecules, whose runs had their own cutoff and k-meshes, with no correction. The electrons' responses are plain r²SCAN's. The spectrum is of independent electrons on a finer mesh, with the empty bands raised by HSE06's shift. Tauc's line is fitted where α is 100,000 to 400,000 per cm. The index is at 1550 nm, from that spectrum alone. The index leaves out the defects' absorption, below the Tauc gap or under 0.25 eV in r²SCAN. A nearly gapless cell's index can be a fifth from the others'.", "check_against_measurements": {"summary": "Against measurements on chalcogenide films and glasses, this method's mean error, and its root-mean-square error in a change, were: density 3% low and 4% (32 cases, and 1 with no value); Young's modulus 14% low and 20% (32 cases); index 7% high and 11% (18 cases); dielectric constant κ 4% high and 24% (8 cases, and 2 with no value); Tauc gap 22% low and 29% (27 cases). Over amorphous materials of all sorts, they were 1% high and 2% for 50 bond lengths, and 1% high and 13% for 53 coordination numbers. Between like materials the Tauc gap did no better than predicting no change. There were too few cases to judge dielectric constant κ. No formation energy or thermal conductivity was compared.", "properties": {"density": {"bar": "met", "least_change_taken_as_resolved": "10%"}, "Young's modulus": {"bar": "missed, with an error in a change of 20%, against a bar of 13% and 44% for predicting no change", "least_change_taken_as_resolved": "22%"}, "refractive index": {"bar": "missed, with an error in a change of 11%, against a bar of 3.5% and 22% for predicting no change", "least_change_taken_as_resolved": "13%"}, "mean bond length": {"bar": "missed, with an error in a change of 2.7% among films, against a bar of 2% and 22% for predicting no change", "least_change_taken_as_resolved": "4%"}, "mean coordination number": {"bar": "missed, with an error in a change of 13% (15% among films), against a bar of 10% and 69% for predicting no change", "least_change_taken_as_resolved": "17%"}}, "failed": {"Tauc gap, between like materials": "an error in a change of 29%, against a bar of 9% and 24% for predicting no change"}}, "atoms_in_the_cell": {"As": 6, "Se": 87, "Te": 7}, "density_g_per_cm3": 4.276, "youngs_modulus_gpa": 11.583, "mean_coordination": 2.1, "mean_bond_length_angstrom": 2.398, "formation_energy_ev_per_atom": 0.077, "static_dielectric_constant": 9.564, "refractive_index": 2.761, "tauc_gap_ev": 1.367, "bulk_modulus_gpa": 10.052, "shear_modulus_gpa": 4.428, "electronic_dielectric_constant": 7.37, "hse06_gap_between_levels_at_gamma_ev": 1.462, "failures": [], "structure_from_the_learned_potential": {"cubic_cell_side_angstrom": 14.54, "positions_angstrom": {"As": [[10.322, 2.864, 10.821], [3.888, 0.838, 7.154], [13.744, 7.458, 5.505], [7.961, 10.567, 12.201], [4.602, 10.539, 10.443], [11.567, 10.815, 4.016]], "Se": [[9.21, 0.711, 7.02], [11.729, 9.329, 0.887], [14.035, 0.784, 1.654], [11.174, 12.449, 5.785], [13.471, 10.817, 10.648], [13.599, 4.886, 13.375], [4.142, 0.758, 1.986], [6.877, 12.972, 9.163], [6.761, 5.203, 11.864], [5.695, 7.225, 3.609], [5.935, 3.899, 0.704], [1.446, 2.39, 14.287], [3.172, 1.413, 12.928], [12.104, 11.836, 12.196], [10.474, 2.484, 13.207], [5.355, 5.152, 4.696], [11.948, 11.417, 7.741], [3.089, 4.254, 2.438], [13.157, 5.617, 8.233], [9.792, 11.185, 10.706], [0.088, 3.312, 4.673], [2.278, 12.038, 2.578], [5.231, 13.464, 1.136], [10.319, 6.727, 9.909], [1.699, 12.575, 12.845], [8.12, 1.93, 10.372], [3.655, 7.1, 11.875], [5.223, 13.937, 10.525], [0.058, 8.7, 7.363], [7.827, 3.926, 2.122], [8.461, 6.615, 5.821], [3.716, 2.609, 8.783], [3.528, 7.447, 0.655], [8.937, 10.219, 3.63], [3.169, 9.375, 5.567], [8.192, 7.66, 9.68], [4.778, 5.474, 10.608], [1.502, 5.085, 3.972], [11.419, 12.488, 2.138], [0.789, 3.293, 10.525], [1.856, 11.441, 8.51], [2.075, 13.905, 3.937], [3.573, 8.009, 3.002], [12.185, 7.09, 1.738], [11.421, 1.387, 7.604], [4.701, 12.281, 12.143], [5.074, 5.733, 6.99], [13.314, 3.221, 11.758], [5.026, 12.387, 6.241], [7.924, 12.306, 3.637], [1.49, 0.595, 7.138], [1.749, 0.057, 11.678], [0.035, 8.818, 3.637], [10.607, 2.903, 4.319], [0.963, 13.088, 6.007], [10.645, 5.794, 0.558], [14.104, 10.998, 4.293], [11.578, 8.436, 5.917], [3.087, 4.565, 7.586], [9.066, 13.326, 9.941], [0.336, 9.306, 14.159], [7.582, 14.302, 13.392], [8.309, 9.433, 8.123], [2.19, 7.806, 6.975], [10.178, 7.242, 4.353], [7.351, 12.651, 5.894], [8.587, 6.124, 1.728], [12.054, 0.062, 2.948], [5.325, 8.772, 11.914], [2.237, 4.514, 0.265], [14.481, 8.192, 12.038], [11.65, 1.016, 9.936], [2.311, 9.896, 10.275], [9.011, 8.562, 12.954], [12.658, 6.854, 12.491], [13.357, 0.229, 14.043], [5.608, 1.232, 3.851], [10.322, 1.675, 2.301], [4.664, 10.304, 7.224], [4.13, 2.345, 5.263], [6.606, 3.199, 13.108], [4.582, 11.651, 2.538], [2.668, 9.43, 14.314], [7.126, 8.488, 6.311], [7.947, 2.599, 6.546], [14.022, 12.485, 13.964], [9.404, 9.198, 0.729]], "Te": [[7.447, 3.829, 8.847], [14.048, 12.648, 8.809], [14.471, 3.452, 8.096], [10.659, 4.824, 8.169], [12.427, 4.643, 4.093], [10.13, 0.021, 13.793], [8.22, 12.005, 14.42]]}}, "structure_relaxed_by_dft": {"cubic_cell_side_angstrom": 14.72, "positions_angstrom": {"As": [[10.456, 2.836, 11.033], [4.106, 0.782, 7.022], [14.152, 7.484, 5.691], [8.072, 10.802, 12.202], [4.563, 10.722, 10.453], [11.316, 11.008, 4.867]], "Se": [[9.365, 0.8, 7.115], [12.042, 9.146, 0.288], [14.056, 1.125, 1.603], [11.674, 13.162, 5.875], [13.332, 10.867, 10.857], [13.626, 4.93, 13.439], [4.606, 0.825, 1.728], [6.903, 13.376, 9.631], [6.996, 5.357, 12.006], [5.894, 7.208, 3.568], [5.972, 4.191, 0.607], [1.383, 2.55, 14.309], [3.154, 1.351, 13.225], [12.129, 12.217, 12.366], [10.521, 2.316, 13.403], [5.694, 5.131, 4.645], [11.206, 12.247, 7.979], [3.195, 4.24, 2.346], [13.432, 5.59, 8.181], [9.961, 11.717, 10.926], [0.227, 3.298, 4.45], [1.664, 12.15, 2.841], [4.987, 13.257, 1.387], [10.539, 6.762, 10.145], [1.734, 12.684, 13.212], [8.197, 2.04, 10.489], [3.831, 7.166, 11.772], [5.175, 14.119, 11.04], [0.381, 8.957, 7.355], [7.892, 4.161, 1.968], [8.932, 6.58, 5.386], [4.027, 2.581, 8.671], [3.731, 7.507, 0.599], [8.247, 11.015, 3.368], [3.62, 9.268, 5.744], [8.456, 7.735, 9.712], [5.114, 5.563, 10.607], [1.69, 5.09, 3.938], [10.4, 11.702, 2.735], [0.828, 3.294, 10.689], [1.963, 12.331, 9.34], [0.914, 14.001, 4.049], [3.749, 7.936, 2.97], [12.311, 6.959, 1.271], [11.564, 1.545, 7.725], [4.727, 12.238, 12.396], [5.231, 5.711, 6.923], [13.499, 3.2, 11.874], [5.006, 12.424, 7.001], [7.161, 12.998, 4.001], [1.749, 0.354, 7.408], [1.876, 14.608, 11.919], [14.205, 8.773, 3.588], [10.968, 3.293, 4.497], [1.352, 13.085, 6.262], [10.739, 5.683, 0.129], [13.663, 10.952, 4.269], [11.976, 8.151, 6.465], [3.277, 4.488, 7.517], [9.044, 13.897, 10.413], [0.522, 9.276, 14.335], [7.59, 14.332, 13.83], [8.821, 9.298, 7.976], [2.434, 7.824, 7.121], [10.784, 7.62, 4.457], [7.192, 13.054, 6.351], [8.804, 6.258, 1.441], [12.378, 0.28, 3.033], [5.418, 8.894, 11.842], [2.3, 4.599, 0.19], [0.46, 8.076, 12.226], [11.759, 1.021, 10.01], [2.267, 10.181, 10.291], [9.077, 8.719, 12.89], [13.2, 6.925, 12.247], [13.497, 0.231, 14.208], [5.757, 1.417, 3.693], [10.596, 1.761, 2.693], [5.211, 10.09, 7.287], [3.984, 2.161, 5.062], [6.66, 3.38, 13.243], [3.976, 12.198, 3.217], [2.842, 9.507, 14.507], [7.61, 8.39, 6.171], [8.117, 2.686, 6.613], [14.18, 12.698, 14.16], [9.714, 9.234, 0.398]], "Te": [[7.712, 3.939, 8.891], [13.841, 12.211, 8.745], [14.691, 3.418, 8.266], [10.889, 4.861, 8.437], [12.876, 4.772, 3.813], [10.165, 14.632, 14.16], [8.197, 11.965, 14.562]]}}, "run_times": ["melt and quench on a learned NEP in LAMMPS, and an anneal on PET-MAD-S 1.6, 6 runs (100 atoms): 820 to 1,856 s each on 4 vCPUs (AMD EPYC).", "r²SCAN+rVV10 relaxation in VASP, 6 runs (100 atoms): 919 to 2,633 s each on 16 vCPUs (AMD EPYC, Intel Xeon).", "r²SCAN response to a field in VASP, 3 runs (100 atoms): 1,684 to 4,826 s each on 16 vCPUs (AMD EPYC).", "r²SCAN+rVV10 force constants in VASP, 3 runs (100 atoms): 561 to 683 s each on 16 vCPUs (AMD EPYC, Intel Xeon).", "r²SCAN+rVV10 elastic constants in VASP, 5 runs (100 atoms): 1,098 to 1,477 s each on 16 vCPUs (AMD EPYC, Intel Xeon).", "HSE06 levels in VASP, 4 runs (100 atoms): 206 to 765 s each on 16 vCPUs (AMD EPYC).", "r²SCAN optical spectrum in VASP, 4 runs (100 atoms): 385 to 1,352 s each on 16 vCPUs (AMD EPYC, Intel Xeon).", "r²SCAN response to a field in VASP, with no result: 164 s on 16 vCPUs (AMD EPYC).", "r²SCAN+rVV10 elastic constants in VASP, with no result: 1,320 s on 16 vCPUs (AMD EPYC)."]}